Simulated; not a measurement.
{"formula": "MnCoGe", "space_group": "Pnma", "property": "magnetic ground state among collinear orders", "method": {"name": "r²SCAN", "program": "dft", "known_error": "On metals of V to Ni other than oxides and halides in our tests, it told rightly whether a magnet has a net moment or is an antiferromagnet in 82 of 96, made strong magnets' net moments 14% too large on average, and gave moments to 13 of 22 that have no magnetic order."}, "notes": ["The moments are spins alone, and a site's is that within a sphere whose radius is about 0.4 of its atom's shortest bond.", "The polarisation is averaged over about 0.1 eV.", "Moments that are too large can reverse the polarisation's sign, as they do in iron.", "A real form can lie above another if it is made at high pressure or temperature. DFT can also misrank two forms, as r²SCAN puts rutile above anatase, and hcp Co above bcc.", "r²SCAN puts the magnetic metals Cr, Fe and Co too low in energy beside many of their compounds, so one that has been made can seem unstable, most of all where that element is among its competing phases.", "In our tests r²SCAN made most magnetic metals' net moments too large, a few by over half. A weak moment can be several times too large, and even a large one may not be real.", "r²SCAN's large moments on Mn made several metals' volumes over 5% too large in our tests."], "caution": "Some of these results are doubtful; see the notes after them.", "structure": {"cell": {"a": 5.903, "b": 3.827, "c": 6.891}, "sites": [["Mn", "4c", 0.0148, 0.25, 0.194], ["Co", "4c", 0.161, 0.25, 0.558], ["Ge", "4c", 0.2707, 0.25, 0.882]], "relaxed_in": "r²SCAN", "starting_structure": "a calculated one from the Materials Project"}, "values": {"magnetic_order": "ferromagnetic", "kind_of_order_is_decided_in_this_method": true, "net_moment_μB_per_formula_unit": 4.01, "magnetisation_T": 1.2, "site_moments_μB": {"Mn": 3.53, "Co": 0.73, "Ge": -0.09}, "spin_polarisation_at_fermi_level_percent": 85, "list_of_orders": [{"order": "parallel spins", "energy_meV_per_magnetic_atom": 0}, {"order": "spins opposed in none of the Mn–Mn pairs at 3.05 Å, half at 3.29 Å and all at 6.79 Å", "energy_meV_per_magnetic_atom": 62}, {"order": "spins opposed in all of the Mn–Mn pairs at 3.05 Å, none at 3.29 Å and all at 6.79 Å", "energy_meV_per_magnetic_atom": 72}, {"order": "spins opposed in none of the Mn–Mn pairs at 3.05 Å, half at 3.29 Å and none at 6.79 Å", "energy_meV_per_magnetic_atom": 78}]}, "measured": ["The measured magnetic order of its Mn atoms is ferromagnetic (quoted by Shen et al., Journal of the American Chemical Society, 2021).", "The measured net moment is 4.13 μB per formula unit (quoted by Wang et al., 2013).", "Another published value of the net moment is 3.86 μB per formula unit (quoted by Kalliecharan et al., arXiv:1910.00124, 2019).", "A real order can be non-collinear, or repeat over a longer distance than any of the few arrangements that are calculated.", "A measured moment includes the orbital part, which a calculation without spin–orbit coupling leaves out.", "Measured: ordered moment 3.54 μB (for Mn, 1.2 K, neutron powder diffraction).", "Measured: ordered moment 0.63 μB (for Co, 1.2 K, neutron powder diffraction).", "Measured: saturation moment per atom 1.287 μB (orthorhombic TiNiSi-type, literature measurement).", "Measured: saturation moment per atom 1.38 μB (TiNiSi type).", "Measured: saturation moment per atom 1.29 μB (TiNiSi type).", "Measured: saturation moment per atom 1.387 μB (polycrystal, 5 K, SQUID magnetometry).", "Measured: saturation moment per atom 1.29 μB (polycrystal, 2 K, magnetometry to 7 T).", "Measured: saturation moment per atom 1.38 μB (TiNiSi type, approximate)."], "ground_state": {"method": "r²SCAN", "program": "dft", "energy_above_hull_meV_per_atom": 21}, "notes_on_the_results": {"notes": ["By their coarse meshes of k-points, the list's energies can be several meV off.", "The crystal lies 21 meV per atom above another structure of this formula, one built by analogy with a form of MnRhGe, in space group Ima2.", "This is the lowest state found from 16 collinear starts. The list's distances and energies, per Mn or Co atom, are from rougher runs with fewer k-points, on the structure relaxed from parallel spins. With the two compared states relaxed and with the full k-points, the best other state lies 54 meV per Mn or Co atom higher. The list leaves out further states, from +84 up.", "It isn't a half-metal: the minority spin has a gap of 0.14 eV, but the Fermi level lies 0.05 eV below it."]}}